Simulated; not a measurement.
{"formula": "W3MoSe2S6", "space_group": "P-6m2", "property": "piezoelectric response", "method": {"name": "r²SCAN+rVV10, from the Berry phases and stresses of strained cells, the Born charges and the vibrations at Γ, at 0 K, with the response to a field in r²SCAN", "program": "dft", "known_error": "In our tests of r²SCAN on three crystals like wurtzite, d₃₃ was 2 to 20% from the measured one, and a soft crystal's coefficients, or those whose electrons' and atoms' parts largely cancel, can be much further off."}, "notes": ["The coefficients are the independent ones of one domain, in Voigt's notation, with x along a and y in the plane of a and b. e is for a held strain, and d for a free crystal. Both change sign in the inverted crystal.", "The values leave out spin–orbit coupling.", "The remaining notes are on the crystal's structure and ground state.", "With spin–orbit coupling a gap in r²SCAN+rVV10 is usually too narrow, so it needn't be nearer the real one than the gap without."], "caution": "Some of these results are doubtful; see the notes after them.", "values": {"largest_longitudinal_e_C_per_m2": 0.04, "largest_longitudinal_d_pC_per_N": 0.2, "largest_shear_d_pC_per_N": 0.5, "size_of_hydrostatic_d_pC_per_N": 0.0, "largest_longitudinal_g_mV_m_per_N": 1.9, "largest_thickness_coupling_k2_percent": 0.0, "largest_shear_thickness_coupling_k2_percent": 0.0, "largest_clamped_film_e31f_C_per_m2": 0.05, "largest_harvesting_figure_GPa": 0.02, "e_C_per_m2": {"e22": -0.04}, "d_pC_per_N": {"d22": -0.2}, "elastic_constants_GPa": {"C11": 238, "C12": 55.0, "C13": 10.3, "C33": 48.9, "C44": 15.9}}, "structure": {"cell": {"a": 3.202, "c": 25.292}, "sites": [["W", "1a", 0, 0, 0], ["W", "2h", "1/3", "2/3", 0.2546], ["Mo", "1b", 0, 0, 0.5], ["Se", "2h", "1/3", "2/3", 0.0673], ["S", "2g", 0, 0, 0.1932], ["S", "2g", 0, 0, 0.3159], ["S", "2h", "1/3", "2/3", 0.4389]], "relaxed_in": "r²SCAN+rVV10", "starting_structure": "a calculated one from the Alexandria database"}, "ground_state": {"method": "r²SCAN+rVV10", "program": "dft", "energy_above_hull_meV_per_atom": 26, "magnetic_order": "none"}, "notes_on_the_results": {"notes": ["The longitudinal e is largest in size along the lattice's [1 −1 0], at −0.04 C/m². Of that, −0.01 comes from the electrons with the atoms held, and −0.03 from the atoms' shifts.", "A plate's most nearly longitudinal thickness vibration has a coupling k² of under 0.1%, however the plate is cut. A shear thickness vibration's k² is under 0.1% in any cut.", "In a film that its substrate holds in the plane, the transverse coefficient e₃₁,f, which is the charge on its faces for a stretch in the plane, is up to 0.05 C/m² in size, with the film's normal along the lattice's [1 −1 0]. With that normal, e₃₁,f is +0.05 C/m² for a stretch along (x, y, z) = (0.50, 0.87, 0.00), against 0.00 for one across that. Of the +0.05, +0.01 comes from the electrons with the atoms held, and +0.04 from the atoms' shifts. The harvesting figure e₃₁,f²/ε is under 0.1 GPa.", "In size, the largest longitudinal d is 0.2 pC/N, along the lattice's [1 −1 0]. The largest voltage coefficient g of a plate with electrodes on its faces, which is d over the free crystal's permittivity, both along its normal, is 1.9 mV m/N, along the lattice's [1 −1 0]. The largest shear coefficient of any cut is 0.5 pC/N in size, with the field along a, and the shear in a plane that contains the field. The crystal isn't polar, so an equal pressure on all sides gives no polarisation.", "No total e here reaches 0.1 C/m², and two programs' values can differ by 0.02 C/m², so e and the figures that follow from it are rough.", "The lowest vibration at Γ, at 18 cm⁻¹, is too near zero to tell whether the crystal would distort.", "The remaining notes are on the crystal's structure and ground state.", "The crystal's relaxation began in space group P3m1 with 12 atoms in the primitive cell, and ended within 0.03 Å of the higher symmetry of space group P-6m2.", "At its size, the gap in r²SCAN+rVV10 is typically 20 to 40% too narrow, by our tests, and can be under half the real one."]}, "run_times": {"this_property": ["r²SCAN+rVV10 finite-difference Γ-point phonons with their ground state (12 atoms, 288 k-points): 1.9 min on 16 vCPUs (AMD EPYC).", "r²SCAN DFPT permittivity and Born charges with their ground state (12 atoms, 288 k-points, further k-points of its own for the field's response): 37 s on 16 vCPUs (AMD EPYC).", "r²SCAN+rVV10 single point with Berry-phase polarisation, 3 runs (12 atoms, 392 k-points): 63 to 83 s each on 4 vCPUs (Intel Xeon), summing to 3.7 min.", "r²SCAN+rVV10 single point with Berry-phase polarisation, 2 runs (12 atoms, 392 k-points): 15 to 30 s each on 16 vCPUs.", "Together these used 67 vCPU-minutes."]}}